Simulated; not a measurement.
{"formula": "ScNi4Ga", "space_group": "F-43m", "property": "orbital make-up of the electronic states", "method": {"name": "r²SCAN, with Löwdin's projections of the states", "program": "our DFT code", "known_error": "In our tests on 61 crystals, our DFT code and VASP agreed within 0.05 eV on a centre and 1 point on a share nine times in ten, but another choice of orbitals often changes a share by 10 to 60% of itself, and typically moves a centre by 0.1 eV, or by 0.3 for an early metal's d and 0.7 for a metal's p."}, "notes": ["Our DFT code projects the states on free atoms' orbitals, made orthogonal by Löwdin's method, and our own script averages over energy, so counts and shares are approximate.", "A shell's centre is the mean energy of the middle 80% of its filled states, over all its element's atoms, and its marks are the means around their 10% and 90% points. Its count includes its share of the bonds, so a formally empty shell has one too.", "Energies are from the Fermi level, and states are counted down to −12 eV, or −17 for Sc 3d, Ga 4s and Ga 4p. A shell may have gaps between its marks, so its centre is a mean and needn't be a level. Weight in a distant band can pull a mark far out, and the centre too.", "Densities of states are of both spins, and are converged to about 5%, except beside narrow peaks and in dips. Those at the Fermi level are averaged over about 0.1 eV, so beside a steep edge they take in its tail.", "The rest of the states lies in shells that aren't named, such as most elements' outer s, or in no orbital, as between the atoms. Most metals' empty p shells aren't projected on, so their neighbours' counts and shares take in part of that weight.", "The d shell of Sc is wide enough to take in part of the neighbours' states, so its weight in the filled states and at the Fermi level can be too high."], "caution": "The crystal's structure or ground state is in some doubt; see the notes after the results.", "values": {"filled_shells": {"Sc 3d": {"electrons_per_atom": 2.0, "centre_eV": -2.67, "lower_mark_eV": -5.6, "upper_mark_eV": -0.8}, "Ni 3d": {"electrons_per_atom": 8.9, "centre_eV": -2.1, "lower_mark_eV": -3.8, "upper_mark_eV": -0.7}, "Ga 4s": {"electrons_per_atom": 1.3, "centre_eV": -7.31, "lower_mark_eV": -9.0, "upper_mark_eV": -2.4}, "Ga 4p": {"electrons_per_atom": 2.5, "centre_eV": -3.95, "lower_mark_eV": -6.2, "upper_mark_eV": -1.5}}, "states_at_the_fermi_level_per_eV_per_atom": 0.74, "mean_states_per_eV_per_atom_in_ranges_from_the_fermi_level": {"−1.5 to 0 eV": 1.54, "−0.3 to 0 eV": 0.7, "0 to 0.3 eV": 0.7, "0 to 1.5 eV": 0.47}, "shares_at_the_fermi_level_percent": {"Ni 3d": 70, "Ga 4p": 10, "Sc 3d": 7, "Ga 4s": 1, "the rest": 12}, "states_at_the_fermi_level_per_eV_per_atom_of_its_element": {"Sc 3d": 0.32, "Ni 3d": 0.77, "Ga 4s": 0.053, "Ga 4p": 0.45}}, "structure": {"cell": {"a": 6.702}, "sites": [["Sc", "4a", 0, 0, 0], ["Ni", "16e", 0.6242, 0.6242, 0.6242], ["Ga", "4c", 0.25, 0.25, 0.25]], "relaxed_in": "r²SCAN", "starting_structure": "a calculated one from the Alexandria database"}, "ground_state": {"method": "r²SCAN", "program": "our DFT code", "energy_above_hull_meV_per_atom": 19, "magnetic_order": "none"}, "notes_on_the_results": {"notes": ["Within 1.5 eV of the Fermi level the density of states, per eV and atom and averaged over about 0.1 eV, is highest (3.00) at −1.10 eV. It stays above half of that from −1.38 to −0.68 eV. Within 1.5 eV of the Fermi level it is lowest (0.047) at +1.10 eV.", "The remaining notes are on the crystal's structure and ground state.", "Another structure of this formula, one built by analogy with a form of CeNi₄Ga, in space group Cmmm, lies 19 meV per atom below the crystal."]}, "run_times": {"this_property": ["Our DFT code, r²SCAN single point with density of states (6 atoms, 9×9×9 k-mesh, 17×17×17 k-mesh for the density of states): 26 s on 4 vCPUs (AMD EPYC)."]}}